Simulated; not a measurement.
{"formula": "Pd8CuGe2", "space_group": "Immm", "property": "Bader charges", "method": {"name": "r²SCAN, with Bader's analysis of the density", "program": "our DFT code", "known_error": "In our tests on over 100 crystals, our DFT code's and VASP's mean charges of an element differed by 0.01 e in the median, and by about 0.3 e at most, in perchlorates, where our DFT code's match a calculation with all the electrons."}, "notes": ["A Bader charge is not an oxidation state: in a salt it's usually smaller, and in an alloy it also counts how the atoms share the space.", "Our own script averages the atoms' charges, and gives any maximum of the density on a bond between two like atoms of a non-metal or metalloid to those atoms.", "Electrons between the atoms, as in an electride, count as an atom's unless the density has a maximum there."], "structure": {"cell": {"a": 4.04, "b": 6.983, "c": 11.554}, "sites": [["Pd", "4g", 0, 0.3065, 0], ["Pd", "4i", 0, 0, 0.1425], ["Pd", "8l", 0, 0.2238, 0.3388], ["Cu", "2b", 0, 0.5, 0.5], ["Ge", "4j", 0.5, 0, 0.31]], "relaxed_in": "r²SCAN", "starting_structure": "a calculated one from the Alexandria database"}, "values": {"mean_charges_e": {"Pd": -0.16, "Cu": 0.27, "Ge": 0.53}, "mean_basin_volumes_Å3": {"Pd": 15.8, "Cu": 11.3, "Ge": 12.6}}, "ground_state": {"method": "r²SCAN", "program": "our DFT code", "energy_above_hull_meV_per_atom": 27, "magnetic_order": "none"}, "run_times": {"this_property": ["Our DFT code, r²SCAN single point with Bader charges (11 atoms, 540 k-points): 52 s on 4 vCPUs (AMD EPYC)."]}}